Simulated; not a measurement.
{"formula": "Na4GeO4", "space_group": "P-1", "property": "band gap", "method": {"name": "HSE06, without phonons or spin–orbit coupling, but for the values that name the coupling", "program": "dft"}, "notes": ["HSE06's band edges were sought on its k-mesh, at points where the ground state's bands lie at or near their edges, and where its own levels pointed to a narrower gap. So a place that symmetry doesn't fix is usually taken from those bands, and is only rough.", "Coordinates of k are in the reciprocal axes of the conventional cell."], "structure": {"cell": {"a": 5.664, "b": 5.673, "c": 8.563, "alpha": 81.3, "beta": 71.41, "gamma": 68.08}, "sites": [["Na", "2i", 0.0197, 0.2661, 0.4353], ["Na", "2i", 0.1065, 0.7288, 0.1792], ["Na", "2i", 0.2593, 0.2432, 0.013], ["Na", "2i", 0.4483, 0.2399, 0.6038], ["Ge", "2i", 0.343, 0.721, 0.755], ["O", "2i", 0.1401, 0.5305, 0.8047], ["O", "2i", 0.2042, 0.9741, 0.6239], ["O", "2i", 0.3373, 0.4702, 0.3613], ["O", "2i", 0.3518, 0.846, 0.9273]], "relaxed_in": "r²SCAN", "starting_structure": "a calculated one from the Materials Project"}, "values": {"band_gap_eV": 4.66, "gap_type": "indirect", "valence_top_at": "near k = (0.52, 0.4, −0.18)", "conduction_bottom_at": "Γ", "least_direct_gap_eV": 4.75, "least_direct_gap_at": "Γ", "band_gap_with_spin_orbit_eV": 4.66}, "ground_state": {"method": "r²SCAN", "program": "dft", "energy_above_hull_meV_per_atom": 0, "band_gap_eV": 3.58, "magnetic_order": "none"}, "notes_on_the_results": {"notes": ["Spin–orbit coupling doesn't change the gap in r²SCAN on this structure, and so is taken not to change HSE06's."], "on_the_method": {"known_error": "In our tests on crystals other than halides to which it gave 4 to 6 eV, HSE06 missed 14 measured band gaps by 0.4 eV on average, nearly always too narrow, and 28 edges of absorption by as much, either way."}}, "run_times": {"this_property": ["HSE06 single point with band energies (18 atoms, 24 k-points, bands at 6 k-points): 24 s on 16 vCPUs (AMD EPYC).", "r²SCAN+SOC single point with band energies (18 atoms, 48 k-points, with a search for the band edges over many further k-points): 12 s on 16 vCPUs (AMD EPYC).", "Together these used 9.6 vCPU-minutes.", "Of these, the runs added for a study of the band edges with spin–orbit coupling (methods run: r²SCAN+SOC) used 3.2 vCPU-minutes.", "A calculation may also rest on runs that weren't added for it."]}}